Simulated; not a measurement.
{"formula": "Sc4Pd2ZnGa", "space_group": "R-3m", "property": "Bader charges", "method": {"name": "r²SCAN, with Bader's analysis of the density", "program": "our DFT code", "known_error": "In our tests on over 100 crystals, our DFT code's and VASP's mean charges of an element differed by 0.01 e in the median, and by about 0.3 e at most, in perchlorates, where our DFT code's match a calculation with all the electrons."}, "notes": ["A Bader charge is not an oxidation state: in a salt it's usually smaller, and in an alloy it also counts how the atoms share the space.", "Our own script averages the atoms' charges, and gives any maximum of the density on a bond between two like atoms of a non-metal or metalloid to those atoms.", "Electrons between the atoms, as in an electride, count as an atom's unless the density has a maximum there."], "structure": {"cell": {"a": 4.693, "c": 23.018}, "sites": [["Sc", "6c", 0, 0, 0.1246], ["Sc", "6c", 0, 0, 0.3746], ["Pd", "6c", 0, 0, 0.2505], ["Zn", "3a", 0, 0, 0], ["Ga", "3b", 0, 0, 0.5]], "relaxed_in": "r²SCAN", "starting_structure": "a calculated one from the Alexandria database"}, "values": {"mean_charges_e": {"Sc": 1.54, "Pd": -1.86, "Zn": -1.12, "Ga": -1.33}, "mean_basin_volumes_Å3": {"Sc": 11.5, "Pd": 27.1, "Zn": 22.0, "Ga": 24.3}}, "ground_state": {"method": "r²SCAN", "program": "our DFT code", "energy_above_hull_meV_per_atom": 23, "magnetic_order": "none"}, "run_times": {"this_property": ["Our DFT code, r²SCAN single point with Bader charges (8 atoms, 784 k-points): 25 s on 4 vCPUs (AMD EPYC)."]}}